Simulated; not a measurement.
{"formula": "Cs2SrP2O7", "space_group": "C2/c", "property": "effective masses", "method": {"name": "r²SCAN without spin–orbit coupling or phonons, as the bare bands' conductivity masses, averaged over each edge's carriers at 300 K", "program": "The DFT code and BoltzTraP2 26.3.1", "known_error": "We have no test on bands as narrow as its holes', whose masses depend strongly on the functional, and whose real carriers often hop as small polarons, while in our tests the electrons' masses of 12 semiconductors were 8% off HSE06's."}, "notes": ["A carrier's mass is the harmonic mean over directions.", "The distance to the next band is the least at one k-point, among the states within 0.1 eV of the edge.", "A density-of-states mass gives the effective density of states at 300 K, and can lie under the conductivity mass where a band isn't parabolic.", "The remaining notes are on the crystal's structure and ground state.", "The gap in r²SCAN is typically 20 to 30% too narrow, by our tests."], "structure": {"cell": {"a": 10.58, "b": 6.079, "c": 13.522, "beta": 106.37}, "sites": [["Cs", "8f", 0.144, 0.2737, 0.6666], ["Sr", "4c", 0.25, 0.25, 0], ["P", "8f", 0.0351, 0.232, 0.3676], ["O", "4e", 0, 0.3278, 0.25], ["O", "8f", 0.0975, 0.2096, 0.1099], ["O", "8f", 0.1059, 0.0132, 0.3699], ["O", "8f", 0.1208, 0.4145, 0.4281]], "relaxed_in": "r²SCAN", "starting_structure": "a measured one from the Crystallography Open Database"}, "values": {"electron_mass_mₑ": 0.47, "electron_masses_by_direction_mₑ": {"at 12° from the normal to the ab plane": 0.41, "at 12° from a": 0.5, "along b": 0.52}, "electron_density_of_states_mass_mₑ": 0.47, "effective_density_of_conduction_states_at_300_K_per_cm3": 8e+18, "conduction_bottom_at": "Γ", "distance_to_the_next_conduction_band_eV": 0.89, "hole_mass_mₑ": 10, "hole_masses_by_direction_mₑ": {"at 2° from a": 7.5, "along b": 9.1, "at 2° from the normal to the ab plane": 20}, "hole_density_of_states_mass_mₑ": 7.9, "effective_density_of_valence_states_at_300_K_per_cm3": 5.6e+20, "valence_top_at": "Γ", "distance_to_the_next_valence_band_eV": 0.0}, "ground_state": {"method": "r²SCAN", "program": "dft", "energy_above_hull_meV_per_atom": 0, "magnetic_order": "none"}, "run_times": {"this_property": ["r²SCAN single point with band energies, 6 runs (24 atoms, 30 k-points): from 7 s (bands at 12 k-points) to 39 s (bands at 320 k-points) on 16 vCPUs (AMD EPYC), summing to 2.0 min.", "BoltzTraP2, band interpolation and Boltzmann transport (24 atoms, 9 bands, 302 irreducible k-points): 23 s on 4 vCPUs (AMD EPYC).", "Together these used 34 vCPU-minutes."]}}